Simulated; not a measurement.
{"material": "amorphous Sn₇₅W₁₅In₁₀ oxide", "nominal_atomic_percent": {"In": 3.23, "O": 67.74, "Sn": 24.19, "W": 4.84}, "how_its_cells_were_made": "The learned potential PET-MAD-S 1.6 cooled 6 melts of about 101 atoms (starting temperature 3100 to 3800 K) at 69 to 84 K/ps, with its pressure corrected to DFT's, to 45% of their starting temperature, and then to 300 K in a few ps. VASP, in r²SCAN+rVV10 without spin, then relaxed each glass's atoms and volume at 0 K. Springs kept the hot anions from pairing. So fast a quench leaves more disorder than a real glass has, and the composition may really crystallise or unmix.", "cells": 6, "density": {"method": "The volume that VASP's r²SCAN+rVV10 gave after the learned potential's quench.", "known_error": "It was 4% from the measured density (root mean square) in 45 oxide glasses and dense films.", "g_per_cm3": 6.74}, "thermal_conductivity": {"method": "Calculated by the harmonic theory of Allen and Feldman, in r²SCAN+rVV10 without spin, by our plane-wave PAW DFT code. That relaxed each cell's atoms again at its volume, to 0.003 eV/Å, and found its force constants by perturbation theory, at 500 eV and Γ. They were interpolated to 4×4×4 wavevectors, with the long-ranged forces of the Born charges. A mode's diffusivity sums its couplings to the others by the heat flux, and we gave that sum's delta function a Gaussian's standard deviation of 1.1 meV, which is four spacings of the lower half of the modes. The modes have Bose–Einstein statistics, and the structure is frozen at every temperature. Anharmonicity, the long free paths of sound waves, any electrons' heat and a film's interfaces are left out.", "known_error": "It usually reads low, and it failed its check on films. For about 55 bulk oxide glasses at room temperature, it gave a median 0.8 of the measured value, and 0.65 to 1.1 for eight in ten. About a quarter of those were measured as diffusivities, which we multiplied by our own heat capacities. For 19 oxide and nitride films the median was 0.8 too, but that range was 0.5 to 1.6, and it predicted the changes between one laboratory's films no better than assuming none. In–Zn and In–Ga–Zn oxides read 0.45 to 0.75, and no oxide of Hf or Zr could be checked. Other temperatures are nearly unchecked, and the cold values can be much lower still, as Si₃N₄'s was at 100 K.", "numerical_tests": "In tests on three to fourteen oxide cells each, other k-points, a higher cutoff or HSE06 moved the value at 300 K by under 2%. Twice the atoms moved Al₂O₃'s by 2%, and SiO₂'s by −1 ± 8%. VASP's force constants, with our own sum, agreed within 3% in two cells.", "at_300_k_w_per_m_k": 0.747, "its_standard_error_over_the_cells": 0.006, "by_cell_at_300_k_w_per_m_k": {"1": 0.729, "2": 0.742, "3": 0.742, "4": 0.761, "5": 0.742, "6": 0.769}, "thermal_diffusivity_at_300_k_mm2_per_s": 0.311, "by_temperature_w_per_m_k": {"100 K": 0.403, "150 K": 0.538, "200 K": 0.633, "250 K": 0.7, "300 K": 0.747, "400 K": 0.807, "500 K": 0.84, "600 K": 0.86}}, "minimum_thermal_conductivity": {"method": "Cahill and Pohl's formula, for comparison, with the speeds of sound from Voigt's averages of VASP's r²SCAN+rVV10 elastic constants. For those a learned potential proposed how the ions follow a strain.", "known_error": "For about 75 oxides and nitrides, the value at 300 K was a median 1.0 times the measured one, and 0.7 to 1.6 for eight in ten. Such cells' Young's moduli average about a fifth under the measured ones, so the speeds are probably a tenth low.", "longitudinal_and_transverse_speeds_km_per_s": [4.82, 2.6], "at_300_k_w_per_m_k": 0.92, "at_high_temperature_w_per_m_k": 1.0}, "thermodynamics": {"method": "Our harmonic sums over the same r²SCAN+rVV10 modes of our DFT code, at constant volume.", "known_error": "They weren't checked against measurements. They leave out anharmonicity, expansion, the glass transition and the configurational entropy.", "heat_capacity_j_per_g_k": {"100 K": 0.151, "150 K": 0.224, "200 K": 0.281, "250 K": 0.325, "300 K": 0.357, "400 K": 0.399, "500 K": 0.424, "600 K": 0.439}, "vibrational_entropy_at_300_k_j_per_k_and_mole_of_atoms": 19.8, "zero_point_energy_mev_per_atom": 69.9}, "vibrations": {"method": "Our sums over the same harmonic r²SCAN+rVV10 modes and Allen–Feldman diffusivities of our DFT code, with the cells pooled. A participation ratio is 1 where all atoms share a mode's energy equally.", "known_error": "They weren't checked against measurements. In four cells of various glasses, VASP's wavenumbers agreed within about 5 cm⁻¹ (root mean square). So small a cell describes the lowest band poorly, and overstates a localised mode's participation ratio.", "columns": ["per cent of the modes", "their mean diffusivity in mm²/s", "per cent of the conductivity at 300 K", "their mean participation ratio at Γ", "per cent of the infrared intensity at Γ, by the Born charges of every cell"], "by_wavenumber_per_cm": {"0 to 100": [9.3, 0.553, 22.0, 0.25, 1.3], "100 to 200": [19.0, 0.39, 30.7, 0.34, 5.8], "200 to 300": [17.3, 0.276, 18.3, 0.38, 14.0], "300 to 400": [12.0, 0.219, 9.0, 0.31, 15.3], "400 to 500": [12.2, 0.218, 7.9, 0.26, 17.5], "500 to 600": [10.5, 0.236, 6.2, 0.23, 18.2], "600 to 700": [8.9, 0.216, 3.9, 0.18, 13.0], "700 to 800": [6.5, 0.14, 1.5, 0.12, 6.9], "800 to 900": [2.8, 0.11, 0.4, 0.06, 6.0], "900 to 1000": [1.3, 0.025, 0.0, 0.03, 1.8], "1000 to 1100": [0.1, 0.002, 0.0, 0.01, 0.1]}}, "dielectric_response": {"method": "Perturbation theory in r²SCAN+rVV10 by our DFT code, on a shifted 2×2×2 mesh, with the ions' part from the harmonic modes at Γ. One soft mode can dominate that part in a cell, so these are medians over every cell.", "known_error": "These weren't themselves checked against measurements. In 356 oxide cells both constants were a median 2% above those of a method in VASP, whose static constant erred by about 25% against measured oxides. That one was 1.6 to 1.8 times too high for five of nine films with much La or Zr, and only 0.4 to 0.6 of the four highest measured constants, those of Nb₂O₅, SrTa₂O₆, LaLuO₃ and a bismuth borate.", "electronic_dielectric_constant": 4.32, "static_dielectric_constant": 16.0, "mean_born_charges_e": {"In": 3.53, "O": -2.09, "Sn": 4.23, "W": 5.67}}, "run_times": ["r²SCAN+rVV10 relaxation, perturbation theory with a field and Allen–Feldman sums in our DFT code, 6 runs (97 to 102 atoms): 618 to 743 s each on 16 vCPUs (AMD EPYC)."]}